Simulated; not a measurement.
{"formula": "Mg2GaSbN4", "space_group": "Pmn2_1", "property": "point defect", "of": {"defect": "Zn on Ga's site"}, "method": {"name": "HSE06 supercell at one k-point, with the atoms held where r²SCAN left them after a search in PBEsol, and corrected for its size", "program": "VASP 6.6.1, with our DFT code for the band gap and the permittivities, and pydefect 0.10.1 for the correction"}, "notes": ["Charges from +1 to −1 were calculated, in a supercell of 64 atoms whose images lie 10.3 Å apart. There, at one mean-value k-point, away from Γ, VASP relaxed nine defect structures with PBEsol, and then, with r²SCAN, the best at each charge that the defect held. A relaxation stops, often at its first step in the second functional, once it is predicted to gain under 4 meV more in the first or 8 meV in the second, and that gain is counted. One that runs out of steps may have up to 50 meV left. The size correction (after Kumagai and Oba) uses a static permittivity of 7.9 to 9.8 by axis.", "VASP then ran HSE06 on three of the defect's structures and on the perfect cell, with the atoms held. Those are the states that were stable in r²SCAN or might become so, and the hybrid hasn't tested any other charge. The valence-band top is the perfect cell's highest level, moved by r²SCAN's step from its k-point to the true top, and the gap of 2.6 eV is HSE06's by our DFT code. These values leave out spin–orbit coupling, which hardly changes the ground state's gap.", "Only the nearest neighbours are listed, so longer bonds may be left out.", "The remaining notes are on the crystal's structure and ground state.", "The gap in r²SCAN is typically 20 to 30% too narrow, by our tests."], "caution": "Some of these results are doubtful; see the notes after them.", "values": {"host_band_gap_eV": 2.64, "stable_charges": [0, -1], "transition_levels": [{"charges": "0/-1", "above_valence_band_eV": 0.62, "below_conduction_band_eV": 2.02}]}, "structure": {"cell": {"a": 6.55, "b": 5.872, "c": 5.34}, "sites": [["Mg", "4b", 0.2497, 0.1658, 0], ["Ga", "2a", 0, 0.3377, 0.4949], ["Sb", "2a", 0, 0.6579, 0.9945], ["N", "2a", 0, 0.3436, 0.1298], ["N", "2a", 0, 0.6499, 0.6212], ["N", "4b", 0.2482, 0.1757, 0.6063]], "relaxed_in": "r²SCAN", "starting_structure": "a calculated one from the Alexandria database"}, "ground_state": {"method": "r²SCAN", "program": "our DFT code", "energy_above_hull_meV_per_atom": 0, "magnetic_order": "none"}, "notes_on_the_results": {"notes": ["As the Fermi level rises through the gap, the defect's charge goes from 0 to −1. (0/−1) lies 0.62 eV above the valence-band top and 2.02 eV below the conduction-band bottom. No positive state was found to be stable in the gap.", "Counting from the valence-band top, the study from r²SCAN's energies, in the same gap, has (0/−1) at 0.97 eV.", "At a charge of −1, it has 4 N at 2.02 to 2.06 Å, where Ga had 4 N at 1.95 to 1.98 Å. At a charge of 0, with one unpaired electron and 45% of the atoms' spin on one N, it has 4 N at 2.03 Å, where Ga had 4 N at 1.95 to 1.98 Å.", "HSE06 often makes so wide a gap too narrow, by a few tenths of an eV or, in the widest, by over 2 eV, so levels may lie further from one edge or both than is given, and one just inside the true gap may be missed."], "on_the_method": {"known_error": "Only two deep acceptors' levels were checked, which were 0.06 and 0.13 eV deeper than measured."}}, "run_times": {"this_property": ["Our DFT code, r²SCAN single point (16 atoms, 48 k-points): 5 s on 4 vCPUs (AMD EPYC 9R45).", "Our DFT code, HSE06 single point with band energies (16 atoms, 54 k-points, bands at 2 k-points): 60 s on 16 vCPUs (AMD EPYC).", "Our DFT code, r²SCAN single point with band energies (16 atoms, 108 k-points, bands at 4 k-points): 16 s on 4 vCPUs (AMD EPYC).", "Our DFT code, r²SCAN DFPT Γ-point phonons, permittivity and Born charges with their ground state (16 atoms, 72 k-points, 336-point k-mesh for the density and further k-points of its own for the field's response): 1.8 min on 16 vCPUs (AMD EPYC).", "pydefect, finite-size charge corrections, 16 runs: 2 to 4 s each on 4 vCPUs (Intel Xeon), summing to 36 s.", "Its runs, timed or not, include those on the perfect crystal, and the semilocal search for the defect's structures."]}}